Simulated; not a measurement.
{"formula": "MgTi3Ni4", "space_group": "R-3m", "property": "magnetic moments under pressure", "method": {"name": "r²SCAN, from cells of slightly less and more volume with the shape and atoms relaxed, at 0 K", "program": "dft", "known_error": "In our tests of r²SCAN on three strongly magnetic metals, the net moment's fall with pressure was within 12% of the measured one in two of them, but three times too small in YFe₂, and in 29 crystals whose d ln m/d ln V was 1 or more, another meta-GGA found no magnetic order in half, and typically differed by a factor of two in the rest."}, "caution": "The crystal's structure or ground state is in some doubt; see the notes after the results.", "structure": {"cell": {"a": 4.229, "c": 20.882}, "sites": [["Mg", "3a", 0, 0, 0], ["Ti", "3b", 0, 0, 0.5], ["Ti", "6c", 0, 0, 0.2535], ["Ni", "6c", 0, 0, 0.1334], ["Ni", "6c", 0, 0, 0.3835]], "relaxed_in": "r²SCAN", "starting_structure": "a calculated one from the Alexandria database"}, "values": {"log_moment_slope_with_log_volume": 13.9, "hydrostatic_bulk_modulus_GPa": 142}, "ground_state": {"method": "r²SCAN", "program": "dft", "energy_above_hull_meV_per_atom": 45, "magnetic_order": "antiferromagnetic", "kind_of_order_is_decided_in_this_method": false}, "notes_on_the_results": {"notes": ["With 2% less and more volume (steps of 0.02 in ln V), and the shape and atoms relaxed, in the same magnetic order, the pressure changes by +2.99 and −2.69 GPa, which is a bulk modulus of 142 GPa. Each 1% of volume changes a by 0.27% and c by 0.45%.", "The integral of the spin density's size, which is 0.14 μB per atom, changes by −33.66% when squeezed and by +21.78% when stretched, so d ln m/d ln V is 13.86.", "The remaining notes are on the crystal's structure and ground state.", "The magnetic order is undecided, since the lowest states are too close to rank with confidence. Only some starts reach its moments, and DFT often gives such a metal moments that the real one lacks, so this one's may not be real."]}, "run_times": {"this_property": ["r²SCAN relaxation in a fixed cell, 5 runs (8 atoms, 864 k-points, spin-polarised): from 24 s (2 steps) to 65 s (5 steps) on 16 vCPUs (AMD EPYC), summing to 4.1 min."]}}